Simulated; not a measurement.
{"formula": "Mg2Si", "space_group": "Fm-3m", "property": "relaxed structure and ground state", "method": {"name": "PBE", "program": "VASP 6.6.1", "in_general": "The crystal is relaxed with density functional theory in VASP, a plane-wave PAW code, using PBE, a GGA functional, with spin. DFT starts from a learned potential's guess (PET-MAD or PET-OMat) where that lies near the starting structure, and from the starting structure too where the guess goes far. A few collinear magnetic orders are tried wherever a moment survives, and the relaxation keeps the starting symmetry unless such an order lowers it. All this is at 0 K, for perfectly ordered crystals, without zero-point energy, spin–orbit coupling, a Hubbard U or long-range dispersion forces. VASP gives the energies, forces and stresses, and our own optimiser moves the atoms and the cell, with the stress corrected for the finite cutoff."}, "structure": {"cell": {"a": 6.368}, "sites": [["Mg", "8c", 0.25, 0.25, 0.25], ["Si", "4a", 0, 0, 0]], "relaxed_in": "PBE", "starting_structure": "a measured one from the Crystallography Open Database", "before_relaxation": {"space_group": "Fm-3m", "cell": {"a": 6.35}, "sites": [["Mg", "8c", 0.25, 0.25, 0.25], ["Si", "4a", 0, 0, 0]]}}, "values": {"volume_Å3_per_atom": 21.52, "density_g_per_cm3": 1.97, "formation_energy_eV_per_atom": -0.155, "band_gap_eV": 0.22, "least_direct_gap_eV": 1.83, "magnetic_order": "none"}, "measured": ["Measured at an unlisted temperature: a = 6.350 Å (Zeitschrift für Metallkunde 66, 605, 1975; COD 1537740). The relaxed volume is 0.8% larger."], "notes_on_the_results": {"notes": ["Relaxed Mg₂Si: space group Fm-3m, 3 atoms in the primitive cell, 21.52 Å³ per atom, 1.97 g/cm³", "Neighbours: Mg has 4 Si at 2.76 Å and 6 Mg at 3.18 Å. Si has 8 Mg at 2.76 Å [cube].", "Formation energy: −0.155 eV per atom, from hcp Mg (space group P6_3/mmc) and Si (space group Fd-3m).", "Magnetism: no moments survive from a start with parallel spins.", "Band gap (PBE): 0.22 eV, indirect, from Γ to X. The least direct gap is 1.83 eV, at Γ."]}, "run_times": {"this_calculation": ["VASP, PBE single point, 2 runs (3 atoms): 7 s (7×7×7 k-mesh) and 11 s (4×4×4 k-mesh, spin-polarised, light settings) on 16 vCPUs.", "The learned potential PET-OMat, finite-difference Hessian to precondition DFT's relaxation (3 atoms): 11 s on 4 vCPUs (AMD EPYC).", "VASP, PBE relaxation (3 atoms, 6×6×6 k-mesh, 2 steps): 12 s on 16 vCPUs (Intel Xeon).", "VASP, PBE single point with band energies (3 atoms, 7×7×7 k-mesh, bands at 101 k-points): 14 s on 16 vCPUs (Intel Xeon).", "Together these used 12 vCPU-minutes."]}}